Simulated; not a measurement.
{"formula": "InS", "space_group": "R-3m", "property": "band gap", "method": {"name": "HSE06, without phonons or spin–orbit coupling, but for the values that name the coupling", "program": "dft", "known_error": "In our tests on 150 semiconductors to which it gave 1 to 4 eV, HSE06 missed the measured gap by 0.3 eV on average, and was up to about 1 eV too narrow in ionic ones."}, "notes": ["Coordinates of k are in the reciprocal axes of the conventional cell."], "values": {"band_gap_eV": 1.6, "gap_type": "direct", "valence_top_at": "zone-boundary point k = (0, 0, 1.5)", "conduction_bottom_at": "zone-boundary point k = (0, 0, 1.5)", "least_direct_gap_eV": 1.6, "band_gap_with_spin_orbit_eV": 1.6}, "measured": ["Measured on InS (β, orthorhombic, Pnnm): band gap 2.07 eV (indirect).", "Measured on InS (orthorhombic, Pnnm): band gap 2.11 eV (single crystal, 10 K, optical absorption).", "Measured on InS (orthorhombic, Pnnm): smallest direct gap 2.58 eV (single crystal, 10 K, optical absorption).", "Measured on InS (Pnnm): smallest direct gap 2.44 eV (single crystal, 300 K, optical measurements).", "Measured on InS (Pnnm): smallest direct gap 2.45 eV (single crystal, 290 K, electroreflectance)."], "structure": {"cell": {"a": 3.875, "c": 24.407}, "sites": [["In", "6c", 0, 0, 0.0572], ["S", "6c", 0, 0, 0.2284]], "relaxed_in": "r²SCAN+rVV10", "starting_structure": "a guess, made by putting other elements into another crystal's structure, and relaxing or resizing it with learned potentials"}, "ground_state": {"method": "r²SCAN+rVV10", "program": "dft", "energy_above_hull_meV_per_atom": 18, "band_gap_eV": 1.15, "magnetic_order": "none"}, "notes_on_the_results": {"notes": ["Spin–orbit coupling doesn't change the gap in r²SCAN on this structure, and so is taken not to change HSE06's.", "The remaining notes are on the crystal's structure and ground state.", "The crystal lies 18 meV per atom above another structure of this formula, a measured one (COD 1540925) in space group Pnnm."]}, "run_times": {"this_property": ["HSE06 single point (4 atoms, 196 k-points): 8 s on 16 vCPUs (AMD EPYC).", "r²SCAN single point, 2 runs (4 atoms): 4 s (100 k-points) and 4 s (432 k-points) on 4 vCPUs (AMD EPYC).", "r²SCAN single point with band energies, 2 runs (4 atoms, 100 k-points): 4 s (bands at 3 k-points) and 6 s (bands at 82 k-points) on 4 vCPUs (AMD EPYC).", "r²SCAN+SOC single point with band energies (4 atoms, 100 k-points, with a search for the band edges over many further k-points): 6 s on 16 vCPUs (AMD EPYC).", "Together these used 4.9 vCPU-minutes.", "Of these, the runs added for a study of the band edges with spin–orbit coupling (methods run: r²SCAN, r²SCAN+SOC) used 2.8 vCPU-minutes.", "A calculation may also rest on runs that weren't added for it."]}}